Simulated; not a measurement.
{"title": "Surface group's replacement, on hydroxylated α-Al₂O₃(0001), with 15.3 bridging OH per nm²: H₂S replaces a surface OH with SH, releasing H₂O", "sort": "surface group's replacement", "process": "Steps of this sort occur in a surface's treatment before or during atomic layer deposition. These molecules and this surface are one of many combinations that were calculated for comparison, and need not be a working process.", "equation": "OH* + H₂S → SH* + H₂O", "notation": "A star marks what is bound to the surface.", "surface": "hydroxylated α-Al₂O₃(0001), with 15.3 bridging OH per nm²", "molecules": ["H₂S, hydrogen sulfide", "H₂O, water"], "series": [{"series": "on several surfaces: H₂S replaces a surface OH with SH, releasing H₂O", "what_changes": "the surface", "here": "hydroxylated α-Al₂O₃(0001), with 15.3 bridging OH per nm²"}, {"series": "on hydroxylated α-Al₂O₃(0001), with 15.3 bridging OH per nm²: HY replaces a surface OH with Y, releasing H₂O", "what_changes": "the molecule HY", "here": "H₂S"}], "method": {"slab": "The slab was cut from the bulk crystal, with 4 Al–O₃–Al layers, of which the lowest is held. Each outer Al was replaced by three H. Its back is bare and relaxed. The cell has r²SCAN+rVV10's own lattice constants. For this record DFT relaxed all but the 35 held atoms of the slab's 154 (Al₄₉H₂₁O₈₄), in a periodic cell of 12.58 by 12.58 Å at 120° (1.37 nm²) that is 22.5 Å high. Any DFT that went into making the slab beforehand, as for its lattice constants, was done in our DFT code, another plane-wave PAW code.", "dft": "Plane-wave PAW DFT in VASP 6.6.1, with a cutoff of 500 eV, the Γ point alone, Gaussian smearing of 0.01 eV and a dipole correction. Each gas is one molecule in a box, at the same cutoff. The PAW datasets are VASP's Al, H_GW, O_GW_new and S_h, whose projectors are applied in real space on slabs. Structures were converged on r²SCAN+rVV10's own forces, to 0.03 eV/Å unless a doubt says otherwise, by our optimiser, in which a learned potential only chooses the next point, or for some of this step's minima by a preconditioned L-BFGS on DFT's forces alone. Each energy is then a single point from a fresh start, with its total moment held at a whole number. Where a closed shell on a slab had orbitals that polarise easily, or a narrow gap, a start with opposed moments was tried too, and a triplet if that won, if the gap was narrow or, in r²SCAN+rVV10, if one atom had filled and empty levels close together. A molecule with a small gap was tried at other total moments. Other methods began from r²SCAN+rVV10's moments, and on a slab kept an open shell's total. The lowest state is given, and that search can miss a lower one. The values in HSE06-D3(BJ), rev-vdW-DF2 and RPBE are such single points on r²SCAN+rVV10's structures, and not those methods' own minima or saddles. RPBE has no dispersion term, so can put a state that dispersion binds, as it does a large adsorbed molecule, far too high. Short launches in RPBE start each run, seed its spins, and print the charges of r²SCAN+rVV10's orbitals, which they then hold still. Their energies and forces, of which VASP can warn, aren't used.", "search": "Paths were searched with the potential PET-MAD (PET-MAD-S 1.6, learned from r²SCAN without spin), with D3(BJ) added. From 8 choices of reacting atoms it relaxed 160 poses with the bonds half made, tried to climb from 23 of them to saddles, and drove the bonds from 20 other starts, and found 9 paths, repeats included. The choices were of these sorts: in place of an OH bonded to two Al, with the molecule's hydrogen going straight to the OH; in place of an OH bonded to two Al, with the molecule's proton passed on by an OH bonded to two Al. A second learned potential made 135 further searches for saddles and relaxed 200 poses of the adsorbed gas. The path that is given began as the second potential's proposal. 4 of the lowest paths were then tried in DFT. The record gives one that runs downhill from the gas if there is one, and otherwise the lowest, preferring those without side reactions. Each saddle has a negative curvature in DFT, and was followed down on both sides. A lower path, or another reaction altogether, may exist. Any barrier between the gas and the path's start wasn't searched for in DFT.", "zero_point_terms": "They are harmonic, from the vibrations of 20 atoms at and around the reacting bonds, with all the others held. Each is for r²SCAN+rVV10's own states, and needn't suit a method whose value is between others. DFT's are from central differences of 0.03 Å, which soften the turning of an X–H, so that a free H₂'s or HF's reads up to about 200i cm⁻¹. "}, "known_errors": ["This sort of step hasn't been checked against measurements. Where 17 of our saddles' energies from the gas were set against experiments, mostly for small molecules on silicon and metals, r²SCAN+rVV10 was off by 0.38 eV on average (70% of their mean size), and too low in 16. On the same structures the error was 0.30 eV (55%) in rev-vdW-DF2, 0.28 eV (51%) in RPBE. These checks, and any counts of repeated searches, are from calculations in our DFT code, another code. On our DFT code's structures for 81 cases, VASP's barriers and energies differed from that code's by a mean 0.016 eV in r²SCAN+rVV10 (1.4% of their mean size), by 0.009 eV or less in HSE06-D3(BJ) and RPBE (under 1%), and by 0.031 eV in rev-vdW-DF2 (3%). In the 38 quickest of 64 cases that were repeated whole, r²SCAN+rVV10's values differed by a median 0.013 eV (1%). But three of those searches ended with another path or site, and had values up to fourfold, or 1.5 eV, apart.", "In 97 random steps of this kind, searched with one potential, a second search with twice the tries found a path more than 0.1 eV lower, or one with no barrier, in 16, where barriers averaged 0.9 eV. Three slower ones hadn't ended, and neither search can find a mechanism that wasn't among its routes.", "In our DFT code, a finer k-mesh moved barriers and reaction energies by under 0.01 eV on average (under 1%), and by 0.17 eV at most.", "Energies are electronic ones, extrapolated to no smearing, with no zero-point, thermal or entropy terms and no spin–orbit coupling. They hold for this slab and coverage, and the slab's size wasn't varied for this case."], "doubts": ["Some of these results are doubtful; see the notes after them."], "reacting_bonds": {"site_and_mechanism": "in place of an OH bonded to two Al, with the molecule's hydrogen going straight to the OH", "bonds_to_form": ["H156–O128", "Al109–S155"], "bonds_to_break": ["S155–H156"], "bonds_free_to_break_or_stay": ["Al100–O128", "Al109–O128"]}, "outcome": "One saddle was found on the path.", "values": [{"quantity": "barrier"}, {"quantity": "saddle's energy from the gas"}, {"quantity": "reverse barrier"}, {"quantity": "adsorption energy", "definition": "The energy of the adsorbed complex less that of the reactants apart. It's negative where the gas binds, before it reacts. Only places near the reacting sites were searched.", "eV": {"r²SCAN+rVV10": -0.45, "HSE06-D3(BJ)": -0.48, "rev-vdW-DF2": -0.41, "RPBE": -0.03}, "agreement": "The slab's 3 methods with dispersion agree on the sign, and span 0.07 eV, or 16% of r²SCAN+rVV10's value.", "zero_point_term_to_add_eV": {"r²SCAN+rVV10": 0.07}}, {"quantity": "reaction energy"}, {"quantity": "reaction energy before anything leaves"}, {"quantity": "desorption energy of what leaves"}], "notes": ["A separate search over sites and conformers found no product of this equation alone that lies more than 0.05 eV below this path's.", "HSE06-D3(BJ)'s exact exchange is on VASP's coarser grid (PRECFOCK = Fast). "], "states": {"about": "All of these are r²SCAN+rVV10's, unless a key names another method. An atom's number is its place in the cell, and a bonded neighbour is any atom within about 1.3 times the sum of the covalent radii, which at a saddle can be a mere contact. Energies count from the surface before the step, with any arriving gas far away. An imaginary wavenumber is from DFT's curvature along a direction that the optimiser's model gave, so its size is roughly a lower limit. Stiff vibrations are the harmonic ones above 1300 cm⁻¹, of the atoms around the reacting bonds alone. A slab's gap and edges are those of the whole thin slab at its k-points, surface states and underside included, so they aren't the material's own. Where a molecule has no bound empty level, its LUMO is a state of its box. The dipole is the whole cell's, and is positive where its positive end is on top. Bader's charges are from VASP's smooth valence density, in basins that critic2 found, and in tests lay up to 0.23 e from those of our DFT code (about 6% of Si's, and 10% of H's). ", "in_order": [{"state": "the surface before the step", "is": "a minimum", "lengths_Å": {"Al100–O128": 1.92, "Al109–O128": 1.82}, "stiff_vibrations_per_cm": [3583, 3806, 3807, 3868, 3869], "bonded_neighbours_Å": {"Al100": "O92 1.89, O86 1.89, O81 1.89, O128 1.92, O121 1.93, O114 1.94", "Al109": "O128 1.82, O123 1.82, O113 1.83, O92 1.91, O88 1.94, O80 1.95"}, "bader_charges_e": {"Al100": 2.52, "Al109": 2.51, "O128": -1.52}, "gap_eV": {"r²SCAN+rVV10": 4.98, "HSE06-D3(BJ)": 5.65}, "band_edges_from_the_vacuum_eV": {"r²SCAN+rVV10": {"highest_filled": -5.57, "lowest_empty": -0.59}, "HSE06-D3(BJ)": {"highest_filled": -6.33, "lowest_empty": -0.68}}, "dipole_e_Å": 0.84}, {"state": "the arriving gas", "is": "a molecule of H₂S", "lengths_Å": {"S155–H156": 1.34}, "stiff_vibrations_per_cm": [2692, 2705], "bonded_neighbours_Å": {"S155": "H156 1.34, H157 1.34", "H156": "S155 1.34"}, "bader_charges_e": {"S155": 0.12, "H156": -0.06}, "homo_lumo_gap_eV": {"r²SCAN+rVV10": 6.15, "HSE06-D3(BJ)": 6.45}}, {"state": "the adsorbed complex", "is": "a minimum off the path, the lowest that was found with the gas whole, which may lie at another site", "energy_eV": -0.45, "lengths_Å": {"S155–H156": 1.37, "H156–O128": 1.85, "S155–H141": 2.62}, "stiff_vibrations_per_cm": [2295, 2676, 3540, 3772, 3781, 3818, 3865], "bonded_neighbours_Å": {"H141": "O121 0.96", "S155": "H157 1.34, H156 1.37", "H156": "S155 1.37"}, "bader_charges_e": {"O128": -1.51, "H141": 0.63, "S155": -0.09, "H156": 0.12, "sum over the atoms from the gas": -0.02}, "gap_eV": {"r²SCAN+rVV10": 5.04, "HSE06-D3(BJ)": 5.75}, "dipole_e_Å": 0.52}, {"state": "the path's start", "is": "a minimum", "energy_eV": -0.35, "lengths_Å": {"H156–O128": 1.91, "Al109–S155": 3.99, "S155–H156": 1.37, "Al100–O128": 1.91, "Al109–O128": 1.82}}, {"state": "the saddle", "is": "a saddle", "energy_eV": 2.06, "lengths_Å": {"H156–O128": 0.98, "Al109–S155": 2.43, "S155–H156": 2.39, "Al100–O128": 2.13, "Al109–O128": 1.82}, "angles_deg": {"S155–H156–O128": 110, "Al100–O128–H156": 107, "Al109–O128–H156": 106, "H156–S155–Al109": 57, "O128–Al109–S155": 84}, "stiff_vibrations_per_cm": [1622, 2066, 2680, 3469, 3727, 3743, 3779, 3798], "bonded_neighbours_Å": {"Al100": "O92 1.82, O86 1.84, O81 1.85, O121 1.95, O114 1.96, O128 2.13", "Al109": "O113 1.72, O123 1.76, O128 1.82, S155 2.43", "S155": "H157 1.34, Al109 2.43", "H156": "O128 0.98"}, "bader_charges_e": {"Al100": 2.51, "Al109": 2.48, "O128": -1.47, "S155": -0.7, "H156": 0.68}, "gap_eV": {"r²SCAN+rVV10": 4.38, "HSE06-D3(BJ)": 4.88}, "dipole_e_Å": 0.28, "other_bonds_since_the_reactants": "O80–Al109, O88–Al109 and O92–Al109 parted"}, {"state": "the path's end", "is": "a minimum", "energy_eV": 1.51, "lengths_Å": {"H156–O128": 0.99, "Al109–S155": 2.22, "S155–H156": 3.7, "Al100–O128": 2.82, "Al109–O128": 1.8}, "stiff_vibrations_per_cm": [1564, 2320, 2673, 3169, 3604, 3730, 3808, 3831], "bonded_neighbours_Å": {"Al100": "O92 1.74, O86 1.81, O81 1.85, O121 1.96, O114 2.00", "Al109": "O113 1.74, O123 1.75, O128 1.80, S155 2.22", "O128": "H156 0.99, H151 1.05, Al109 1.80", "S155": "H157 1.34, Al109 2.22", "H156": "O128 0.99"}, "bader_charges_e": {"Al100": 2.5, "Al109": 2.44, "O128": -1.49, "S155": -0.72, "H156": 0.71}, "gap_eV": {"r²SCAN+rVV10": 4.44, "HSE06-D3(BJ)": 5.24}, "dipole_e_Å": 0.48, "other_bonds_since_the_reactants": "O80–Al109, O88–Al109 and O92–Al109 parted"}, {"state": "the surface after the step", "is": "a minimum", "lengths_Å": {"Al109–S155": 2.48}, "stiff_vibrations_per_cm": [2681, 3410, 3802, 3817, 3819], "bonded_neighbours_Å": {"Al100": "O86 1.79, O92 1.84, O81 1.85, O114 1.89, O121 1.93", "Al109": "O113 1.80, O123 1.82, O88 1.92, O92 1.94, O80 1.96, S155 2.48", "S155": "H157 1.34, Al109 2.48"}, "bader_charges_e": {"Al100": 2.5, "Al109": 2.48, "S155": -0.65}, "gap_eV": {"r²SCAN+rVV10": 4.58, "HSE06-D3(BJ)": 5.1}, "band_edges_from_the_vacuum_eV": {"r²SCAN+rVV10": {"highest_filled": -5.5, "lowest_empty": -0.93}, "HSE06-D3(BJ)": {"highest_filled": -6.03, "lowest_empty": -0.93}}, "dipole_e_Å": 0.28}, {"state": "the leaving gas", "is": "a molecule of H₂O", "lengths_Å": {"H156–O128": 0.96}, "stiff_vibrations_per_cm": [1631, 3779, 3883], "bonded_neighbours_Å": {"O128": "H156 0.96, H151 0.96", "H156": "O128 0.96"}, "bader_charges_e": {"O128": -1.22, "H156": 0.6}, "homo_lumo_gap_eV": {"r²SCAN+rVV10": 7.2, "HSE06-D3(BJ)": 7.96}}]}, "structures": {"about": "Positions in Å of the reacting groups and the atoms that hold them, with the vacuum along +z. The slab is periodic in its plane, so two bonded atoms may be printed a cell apart. The minima and saddles are r²SCAN+rVV10's."}, "notes_on_the_results": {"doubts": ["What leaves is still bonded at the path's end (Al109–O128), yet its leaving costs little or nothing. The surface's rearrangement afterwards probably hides that cost, so the desorption energy and the largest rise may be far too low.", "Another proposed path, which might be lower, came to nothing in DFT. The path has a hump, at which no saddle was found."]}, "run_times": ["search for the step's paths with the learned potential PET-MAD and D3(BJ) (157 atoms): 9,483 s on 16 vCPUs (AMD EPYC).", "first guesses at the step's saddles with the learned potential PET-MAD and D3(BJ) (157 atoms): 480 s on 16 vCPUs (AMD EPYC).", "searches for saddles and their ends with a learned potential, and not DFT, 3 runs (157 atoms): 32 to 368 s each on one shared H100.", "turning groups about their bonds, with no energies: 5 s on 4 vCPUs (AMD EPYC).", "relaxations with a learned potential, and not DFT, 2 runs (154 to 157 atoms): 33 to 40 s each on one shared H100.", "checks of the proposed structures with the learned potential PET-MAD and D3(BJ), 2 runs (157 atoms): 32 to 261 s each on 8 vCPUs (AMD EPYC 9755, Intel Xeon).", "r²SCAN+rVV10 relaxation in VASP, with the learned potential PET-MAD choosing the steps (154 atoms): 700 s on 16 vCPUs (AMD EPYC).", "r²SCAN+rVV10 single point in VASP, after a rough start in RPBE, 16 runs (154 to 157 atoms): 237 to 416 s each on 32 vCPUs (AMD EPYC, Intel Xeon).", "r²SCAN+rVV10 relaxation of a molecule in VASP, with the learned potential PET-MAD choosing the steps (3 atoms): 68 s on 8 vCPUs (AMD EPYC).", "r²SCAN+rVV10 single point of a molecule in VASP, after a rough start in RPBE, 2 runs (3 atoms): 72 to 92 s each on 8 vCPUs (AMD EPYC).", "r²SCAN+rVV10 search for saddles and their ends in VASP, with the learned potential PET-MAD choosing the steps (157 atoms): 50,795 s on 32 vCPUs (AMD EPYC).", "r²SCAN+rVV10 relaxation in VASP, with the learned potential PET-MAD choosing the steps, 4 runs (157 atoms): 397 to 850 s each on 32 vCPUs (AMD EPYC, Intel Xeon).", "r²SCAN+rVV10 relaxation in VASP, by a preconditioned L-BFGS, 8 runs (154 atoms): 684 to 3,888 s each on 32 vCPUs (AMD EPYC, Intel Xeon).", "search for the lowest product with the learned potential PET-MAD and D3(BJ) (157 atoms): 491 s on 16 vCPUs (Intel Xeon Platinum 8259CL).", "r²SCAN+rVV10 relaxation of a molecule in VASP, by a preconditioned L-BFGS (3 atoms): 105 s on 8 vCPUs (AMD EPYC).", "rev-vdW-DF2 single point of a molecule in VASP, after a rough start in RPBE, 2 runs (3 atoms): 44 to 67 s each on 8 vCPUs (Intel Xeon).", "RPBE single point of a molecule in VASP, after a rough start in RPBE, 2 runs (3 atoms): 30 to 48 s each on 8 vCPUs (Intel Xeon).", "HSE06-D3(BJ) single point of a molecule in VASP, after a rough start in RPBE, 2 runs (3 atoms): 33 to 36 s each on 8 vCPUs (AMD EPYC, Intel Xeon).", "rev-vdW-DF2 single point in VASP, after a rough start in RPBE, 5 runs (154 to 157 atoms): 227 to 363 s each on 16 vCPUs (AMD EPYC, Intel Xeon).", "RPBE single point in VASP, after a rough start in RPBE, 5 runs (154 to 157 atoms): 187 to 250 s each on 16 vCPUs (AMD EPYC, Intel Xeon).", "HSE06-D3(BJ) single point in VASP, after a rough start in RPBE, 5 runs (154 to 157 atoms): 475 to 1,223 s each on 32 vCPUs (AMD EPYC, Intel Xeon).", "r²SCAN+rVV10 force constants by finite differences in VASP, 5 runs (154 to 157 atoms): 8,447 to 16,731 s each on 32 vCPUs (AMD EPYC, Intel Xeon).", "r²SCAN+rVV10 force constants by finite differences in VASP, 2 runs (3 atoms): 651 to 723 s each on 8 vCPUs (Intel Xeon)."]}